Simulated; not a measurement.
{"formula": "Lu3BiO3", "space_group": "C2/m", "property": "spin–orbit splittings at the band edges", "method": {"name": "r²SCAN with spin–orbit coupling", "program": "dft", "known_error": "In our tests on 11 semiconductors with no atom heavier than tellurium, r²SCAN's split-off energies were typically 5% under the measured ones (in Carrier and Wei, arXiv:cond-mat/0403409), while its gaps are usually too narrow, and its spin splittings have had only one test against measurement (Sakano et al., arXiv:1205.3005)."}, "notes": ["The bands, and so the gap, were made self-consistent with spin–orbit coupling, with no atom moved.", "The crystal has an inversion, which with time reversal keeps every level twofold, so no band's spins are split.", "r²SCAN puts lutetium's filled 4f level too high, so it may form the valence top here or mix into it, where a real crystal's doesn't.", "Coordinates of k are in the reciprocal axes of the conventional cell."], "caution": "The crystal's structure or ground state is in some doubt; see the notes after the results.", "structure": {"cell": {"a": 12.823, "b": 3.799, "c": 11.508, "beta": 118.26}, "sites": [["Lu", "4i", 0.1221, 0, 0.4412], ["Lu", "4i", 0.129, 0, 0.9038], ["Lu", "4i", 0.3454, 0, 0.7956], ["Bi", "4i", 0.3824, 0, 0.3198], ["O", "4i", 0.0618, 0, 0.1873], ["O", "4i", 0.3109, 0, 0.5927], ["O", "4i", 0.3372, 0, 0.9855]], "relaxed_in": "r²SCAN", "starting_structure": "a guess, made by putting other elements into another crystal's structure, and relaxing or resizing it with learned potentials"}, "values": {"r²SCAN_gap_without_the_coupling_eV": 0.28, "r²SCAN_gap_with_the_coupling_eV": 0.27, "valence_top_at": "zone-boundary point k = (0, 0, 0.5)", "conduction_bottom_at": "zone-boundary point k = (0.5, 0.5, −0.5)", "valence_spin_splitting_meV": 0, "valence_spin_splitting_coefficient_α_eV_Å": 0, "conduction_spin_splitting_meV": 0, "conduction_spin_splitting_coefficient_α_eV_Å": 0}, "ground_state": {"method": "r²SCAN", "program": "dft", "energy_above_hull_meV_per_atom": 45, "magnetic_order": "none"}, "notes_on_the_results": {"notes": ["Without the coupling, neither edge is a threefold level that lies clear of the other bands, so no split-off energy is given.", "The remaining notes are on the crystal's structure and ground state.", "In r²SCAN, a gap as narrow as this crystal's is often half the real one, or less."]}, "run_times": {"this_property": ["r²SCAN+SOC single point with band energies (14 atoms, 80 k-points, with a search for the band edges over many further k-points): 46 s on 16 vCPUs (AMD EPYC)."]}}